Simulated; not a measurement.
{"film": "amorphous In–Ga–Zn oxide (In:Ga:Zn = 2:1:3)", "defect": "an oxygen vacancy", "method": "Plane-wave PAW DFT in VASP 6.6.1, with the potentials In_d, Ga_d_GW, Zn, O and H, at 450 eV, in a periodic amorphous cell of about 72 metal atoms, made self-consistent at the one k-point (¼, ¼, ¼). Each run begins with a rough one in PBEsol, which in a charged cell gives a BRMIX warning, as it starts from neutral atoms. Every run is a single point at a structure that r²SCAN relaxed in our DFT code, in a cell that a learned potential had quenched. A defect's structure is a minimum from a search about one site. It needn't be the lowest there, nor its charge the stable one. The cell has one defect for about 100 O, and a uniform background cancels any charge. Its O are matched to the perfect film's by the least movement, which also names any vacant site, and a distance from the defect is from the nearest of that site and its H. r²SCAN and LAK are meta-GGAs, and HSE06 is a screened hybrid. A shift is a core electron's binding energy, as XPS sees it, less its element's mean in the perfect cell. An initial-state shift has no hole, and is that of the depth of r²SCAN's 1s level, for the metals too. A shift with the hole comes from the cost in total energy of taking an electron from one atom's O 1s, In 3d, Ga 2p or Zn 2p shell and out of the cell, while the valence electrons relax, without spin, and the atoms and the other core electrons are held. That cost less the 1s level's depth is set against its mean over eight O, or two atoms of that metal, drawn at random from the perfect cell, and the difference is added to the initial-state shift. A defect's cell is aligned with the perfect one on the levels of the half of the atoms that lie furthest from the defect. The atoms described are any hydroxyl's O, the nearest metal to any H on metal and, where electrons are trapped, the nearby metal or pair of metals whose spheres gain most s electrons in r²SCAN. Beside an H, those must also match the metals that hold the electrons in our DFT code. If that leaves no O or no metal, the most changed one is added, which is that within 4 Å whose 1s level the defect moves most, up or down. In, Ga and Zn count as bonded to O within 2.65, 2.35 and 2.5 Å, and to H within 2.45, 2.2 and 2.25, and H to O within 1.3.", "film's_making": "The film is modelled by 7 cubic, periodic and stoichiometric cells of 162 atoms, with no surface and no hydrogen of their own. A learned potential cooled each from a melt, at 10 K/ps from 1,900 to 700 K, at no pressure. 3 more of this film's cells were dropped for beginning to crystallise. r²SCAN relaxed the cells to zero pressure, though a cube keeps a shear stress of about 1 GPa, and aged them: it put a vacancy (neutral, and +2) or a proton at each O, or a hydride beside each metal atom, relaxed, undid that and relaxed again, and kept any form that was over 0.04 eV lower with no O–O or metal–metal bond. A wider search can still find lower ones. A sputtered or ALD film isn't made so, and its structure may differ.", "known_errors": "An initial-state shift can have the wrong sign beside a defect: in our first 450 or so defects, r²SCAN's hole added 0.4 to 1.0 eV at a hydroxyl, and took 0.3 to 1.0 eV from a metal with trapped electrons, 0.2 ± 0.1 from a hydride's metal and 0.1 ± 0.2 from an O beside a vacancy. Beside a charged defect that was alone, with no free carriers, the shifts would be roughly 0.2 eV higher for each positive charge and lower for each negative one, which can be 100% of them, and that isn't added. The few drawn atoms leave the zero of the shifts with a hole unsure by about 0.04 eV, or 8% of a shift of 0.5 eV. In five defects' cells, a cutoff of 600 eV or four k-points moved r²SCAN's shifts by at most 0.01 eV, or 2% of their mean size. Between gases, such shifts were within about 5% of those of PySCF with all electrons, though each metal had only two or three gases. No larger cell was tried, and no second code has repeated a film.", "lab_check": "Against hydroxyls' measured O 1s shifts in eight crystalline hydroxides and oxyhydroxides, r²SCAN's were 14% (0.16 eV) off on average, mostly too small, which passes our bar of 25%. LAK's and HSE06's were 12% off. In amorphous InGaZnO₄, ZnGa₂O₄ and ZnAl₂O₄, seven separations of O 1s from a metal's line, less the same in that metal's own oxide, were 92% (0.23 eV) off in r²SCAN, which misses that bar, though the sources themselves scatter by 0.1 to 0.3 eV. The shifts of metal–metal bonds in GaSe and InSe had the right sign and were 33% too small, but are too few for a test. No shift at a vacancy or a hydride was checked.", "series": "XPS shifts: oxygen vacancies in amorphous In–Ga–Zn oxide (In:Ga:Zn = 2:1:3)", "cell": {"name": "cell 3, site 135", "atoms_with_no_defect": "In24 Ga12 Zn36 O90", "side_Å": 12.69, "film's_density_g/cm³": 6.06}, "charge": "+2", "metals_about_the_vacant_site_in_the_perfect_film": "In2Zn2", "atoms_within_4_Å_of_the_defect_or_described_below,_by_their_numbers_in_this_cell,_xyz_in_Å": "the vacant site: 0.00 0.00 0.00; O 135: -0.58 -1.75 -0.71; O 122: 1.68 1.09 0.38; Zn 38: -0.90 -1.37 1.31; In 20: -1.51 -0.13 -1.67; In 2: 1.53 -1.66 -0.53; Zn 55: 1.03 1.70 -1.30; O 145: 0.90 -2.06 1.53; O 109: 1.58 -0.27 -2.22; O 91: -0.57 1.54 -2.52; O 101: -3.02 -0.11 -0.34; O 154: -1.77 -0.09 2.48; O 118: -0.26 3.19 -0.45; Zn 58: 1.68 2.58 1.59; Zn 49: -3.21 0.75 1.39; O 126: -0.03 2.65 2.54; Ga 29: -1.12 3.31 1.19; Zn 40: -0.56 1.10 3.52; O 75: 3.54 -1.14 -0.45; In 7: 3.66 0.54 0.78; O 137: -2.28 -2.76 1.27; O 87: -1.26 -1.11 -3.49; Zn 37: 1.56 -1.47 3.30; O 160: -2.83 2.65 0.99", "atoms": [{"line": "O 1s of atom 135", "is": "the most changed O within 4 Å", "neighbours_(and_how_many_O_each_metal_has)": "Zn at 2.08 Å (4 O), In at 2.11 Å (4 O), In at 2.11 Å (5 O), In at 2.35 Å (6 O)", "from_the_defect_Å": 1.98, "in_the_perfect_film": "In at 2.15 Å (6 O), In at 2.18 Å (6 O), In at 2.22 Å (6 O), In at 2.28 Å (5 O)", "moved_from_there_Å": 0.98, "initial-state_shift_in_r²SCAN_eV": 0.2, "of_which_the_change_from_the_perfect_film_eV": 0.59, "shift_with_the_hole_eV": {"r²SCAN": -0.05, "LAK": -0.04, "HSE06": -0.03}}, {"line": "In 3d of atom 20", "is": "the most changed metal within 4 Å", "neighbours": "O at 2.01, 2.09, 2.09 and 2.11 Å; nearest metal In at 3.11 Å", "from_the_defect_Å": 2.25, "in_the_perfect_film": "O at 2.04, 2.08, 2.10, 2.22 and 2.28 Å; nearest metal Zn at 2.93 Å", "moved_from_there_Å": 0.2, "initial-state_shift_in_r²SCAN_eV": 0.6, "of_which_the_change_from_the_perfect_film_eV": 0.69, "shift_with_the_hole_eV": {"r²SCAN": 0.53, "LAK": 0.51, "HSE06": 0.6}}], "other_atoms_within_4_Å": {"columns": "the atom (and its neighbours), its distance from the defect in Å, its initial-state shift in r²SCAN, and the change in that from the perfect film, in eV", "rows": ["O 122 (InZn2, was InZn3) 2.04 -0.35 0.06", "Zn 38 (4 O) 2.10 0.15 0.35", "In 2 (5 O, was 6 O) 2.32 0.01 0.40", "Zn 55 (5 O, was 6 O) 2.38 -0.31 0.57", "O 145 (In2Zn2) 2.72 -0.06 0.19", "O 109 (In2Zn2) 2.74 -0.05 0.40", "O 91 (In2GaZn) 3.01 0.27 0.57", "O 101 (InZn2) 3.04 0.23 0.32", "O 154 (InZn3) 3.05 0.36 0.15", "O 118 (Ga2Zn) 3.23 -0.08 0.18", "Zn 58 (4 O) 3.47 -0.01 0.07", "Zn 49 (4 O) 3.57 0.19 0.02", "O 126 (GaZn2) 3.67 0.34 -0.05", "Ga 29 (4 O) 3.69 0.24 0.02", "Zn 40 (4 O) 3.73 0.19 -0.03", "O 75 (In3Zn) 3.75 -0.35 0.06", "In 7 (6 O) 3.78 -0.44 -0.10", "O 137 (In2Zn2) 3.80 -0.05 -0.09", "O 87 (In3Zn) 3.88 0.60 0.52", "Zn 37 (4 O) 3.93 -0.14 -0.12", "O 160 (Ga2Zn) 4.00 0.57 0.02"]}, "initial-state_shifts_in_r²SCAN_of_the_cell's_89_O": {"mean_change_from_the_perfect_film_of_the_13_within_4_Å_eV": 0.22, "greatest_eV": {"here": 0.7, "at_the_same_sites_in_the_perfect_film": 0.71}, "number_over_+0.8_eV": {"here": 0, "at_the_same_sites_in_the_perfect_film": 0}}, "rough_addition_to_the_shifts_beside_the_defect_if_it_were_alone,_with_no_background_or_free_carriers,_as_a_point_charge_in_the_film's_calculated_static_permittivity_eV": 0.37, "mean_seconds_for_one_hole_on_16_vCPUs,_with_the_last_two_starting_from_r²SCAN's_orbitals": {"the start in PBEsol": 252, "r²SCAN": 398, "LAK": 488, "HSE06": 2480}, "run_times": ["r²SCAN ground state, with core levels and field gradients, in VASP, 2 runs (161 to 162 atoms): 469 to 637 s each on 16 vCPUs (AMD EPYC, Intel Xeon).", "single points with a core hole in r²SCAN, then LAK, then HSE06, in VASP, 2 runs (161 atoms): 3,580 to 3,660 s each on 16 vCPUs (AMD EPYC, Intel Xeon).", "LAK ground state, with core levels and field gradients, in VASP (161 atoms): 615 s on 16 vCPUs (Intel Xeon).", "HSE06 ground state, with core levels and field gradients, in VASP (161 atoms): 2,981 s on 16 vCPUs (Intel Xeon)."]}